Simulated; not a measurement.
{"formula": "AuAlSe2", "space_group": "C2", "property": "effective masses", "method": {"name": "r²SCAN+rVV10 without spin–orbit coupling or phonons, as the bare bands' conductivity masses, averaged over each edge's carriers at 300 K", "program": "The DFT code and BoltzTraP2 26.3.1", "known_error": "In our tests against HSE06 with spin–orbit coupling, r²SCAN's mean masses were 8% off for the electrons of 12 semiconductors and 13% off for the holes of nine, which were mostly too light."}, "notes": ["The layers lie in the bc plane.", "A carrier's mass is the harmonic mean over directions.", "The distance to the next band is the least at one k-point, among the states within 0.1 eV of the edge.", "Spin–orbit coupling on its heavy atoms can change the masses markedly.", "Coordinates of k are in the reciprocal axes of the conventional cell.", "The remaining notes are on the crystal's structure and ground state.", "The gap in r²SCAN+rVV10 is typically 20 to 30% too narrow, by our tests."], "caution": "Some of these results are doubtful; see the notes after them.", "values": {"electron_mass_mₑ": 0.38, "electron_masses_by_direction_mₑ": {"along b": 0.28, "at 20° from [101]": 0.38, "at 23° from [10−1]": 0.61}, "electron_mass_within_layers_mₑ": 0.35, "electron_density_of_states_mass_mₑ": 0.54, "effective_density_of_conduction_states_at_300_K_per_cm3": 1e+19, "conduction_bottom_at": "near k = (0.14, 0, 0.44)", "distance_to_the_next_conduction_band_eV": 0.06, "hole_mass_mₑ": 1.9, "hole_masses_by_direction_mₑ": {"along b": 0.81, "at 16° from c": 3.9, "at 16° from the normal to the bc plane": 8.1}, "hole_mass_within_layers_mₑ": 1.4, "hole_density_of_states_mass_mₑ": 3.6, "effective_density_of_valence_states_at_300_K_per_cm3": 1.7e+20, "valence_top_at": "Γ", "distance_to_the_next_valence_band_eV": 0.4}, "structure": {"cell": {"a": 14.984, "b": 3.93, "c": 6.578, "beta": 91.13}, "sites": [["Au", "4c", 0.1166, 0, 0.022], ["Al", "4c", 0.0939, 0.2883, 0.6459], ["Se", "4c", 0.0614, 0.3864, 0.2815], ["Se", "4c", 0.1857, 0.7887, 0.7143]], "relaxed_in": "r²SCAN+rVV10", "starting_structure": "a calculated one from the Alexandria database"}, "ground_state": {"method": "r²SCAN+rVV10", "program": "dft", "energy_above_hull_meV_per_atom": 75, "magnetic_order": "none"}, "notes_on_the_results": {"notes": ["With spin–orbit coupling the valence top is at a point near k = (0.25, 0, 0.21), so the holes' masses may differ from these.", "The remaining notes are on the crystal's structure and ground state.", "The crystal's relaxation began in space group P1 with 8 atoms in the primitive cell, and ended within 0.03 Å of the higher symmetry of space group C2.", "Another structure of this formula, one built by analogy with a form of AuAlTe₂, in space group Ibam, lies 74 meV per atom below the crystal."]}, "run_times": {"this_property": ["r²SCAN+rVV10 single point with band energies, 5 runs (8 atoms, 54 k-points): from 11 s (bands at 286 k-points) to 21 s (bands at 320 k-points) on 16 vCPUs (Intel Xeon), summing to 87 s.", "r²SCAN+rVV10 single point with band energies (8 atoms, 54 k-points, bands at 2 k-points): 23 s on 4 vCPUs (Intel Xeon).", "BoltzTraP2, band interpolation and Boltzmann transport (8 atoms, 4 bands, 653 irreducible k-points): 9 s on 4 vCPUs (AMD EPYC).", "Together these used 25 vCPU-minutes."]}}